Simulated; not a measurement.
{"material": "amorphous SiO₂/largely crystalline HfO₂ with an oxide layer of 75% Po and 25% In", "family": "dipole layers between amorphous silica and largely crystalline hafnia", "design": {"dopant": "Po", "codopant": "In", "share": 25}, "added_cations_1e14_per_cm2": {"In": 1.81, "Po": 5.44}, "method": "Learned potentials made this structure. NEP89 quenched the two films, and PET-MAD relaxed them, and then, with every mass set to 25 u, melted the middle of the stack at 5000 K, held it at 3200 K for 4.5 ps, cooled it to 1400 K in 9 ps and then to 100 K, and relaxed it. r²SCAN at 500 eV (PAW, Γ point, dipole correction) then relaxed it for up to 12 steps, towards 0.12 eV/Å. Atoms tagged 0 stayed where the potentials put them, and those tagged 2 moved as one body. The undoped stacks' and crystalline oxides' values were calculated beforehand in the DFT code, with the same PAW files. A threshold shift is the vacuum step of a blank, which is the same stack with a layer of HfO₂, less this stack's.", "check_against_measurements": "This method missed its check: for six elements, differences between mean shifts were 0.32 V off, where 0.25 was allowed and predicting no change gives 0.44. That supports a large change's direction, and not its size. The other quantities are unchecked. No measured shift was compared for In. No measured shift was compared for Po.", "limits": "There is no silicon channel, gate metal or fixed charge, and the layer was put at the interface by hand. The potentials have no explicit long-range electrostatics. PET-MAD's energies favour large dipoles more than r²SCAN's do, so it probably exaggerates differences between layers. The slab's free faces can set its gap. The melt's height is fixed by an assumed volume for each oxide, which the added thickness mostly repeats.", "note": "This is one small glass. Its step scatters from glass to glass by 0.6 to 1.2 V, depending on the layer, so only the mean of many is a prediction. A state's shares are as the DFT code divides it among the atoms, and another division would give other shares.", "zero_of_the_shifts": "The blank only adds HfO₂ to HfO₂, which should shift nothing, yet its vacuum step lies 0.26 ± 0.05 V from that of the stack with no layer, for an unknown cause. So the zero of these shifts is unsure by about that much, and those from the blank were mostly more negative than the measured ones.", "threshold_shift_of_all_cells_V": {"mean": -0.716, "standard_error": 0.068, "cells": 125, "mean_from_the_stack_with_no_layer": -0.455}, "r2SCAN": {"vacuum_step_hafnia_less_silica_eV": -1.857, "slab_gap_eV": 0.391, "highest_filled_state_shares": {"Si": 0.02, "O": 0.33, "Hf": 0.0, "In": 0.0, "Po": 0.65}, "lowest_empty_state_shares": {"Si": 0.01, "O": 0.47, "Hf": 0.05, "In": 0.0, "Po": 0.46}, "threshold_shift_V": 0.062, "largest_force_left_eV_per_angstrom": 1.203, "dopants": {"In": {"effective_coordination_number": 3.72, "oxygen_bond_angstrom": 2.065, "share_of_its_oxygens_on_Si": 0.57, "share_of_its_oxygens_on_Hf": 0.29}, "Po": {"effective_coordination_number": 3.64, "oxygen_bond_angstrom": 2.119, "share_of_its_oxygens_on_Si": 0.45, "share_of_its_oxygens_on_Hf": 0.45}}, "Si_O_Si_bridges": 41, "oxygens_on_one_Si": 14, "O_O_bonds": 1}, "structure_from_the_learned_potentials": {"cell_angstrom": [10.5, 10.5, 29.0], "elements": "Si O O Si O O Si O O O O O O O O O O O Si Si O Si O O O O Si Si O O Si O O Si Si O Si O Si Si O O O O Si Si O O O O O O O Si Si O O O Si Si Si O O Si O O O Si O O O Si O O O O Hf O O O O Hf O O O O Hf O O O O O O Hf O Hf O O Hf O O O O Hf Hf Hf Hf Hf O Hf Hf Hf Hf O Hf Hf Hf O Hf O O O O Hf O Hf O O O O O O O O O O Hf O O Hf O Hf O O In O Po Po Po O O O O O O O In Po O Po O O O O O Po O", "tags": "00100110100011011001000010011011101100100111100001101101110010010111010111121121111211222212122221221222112121112122112211122111221212221122211211111111111111111111111", "positions_angstrom": [[9.808, 4.388, 5.952], [6.827, 3.411, 7.746], [7.923, 7.316, 9.763], [0.954, 9.727, 6.4], [6.502, 7.398, 5.404], [5.111, 7.048, 9.746], [2.965, 4.465, 9.068], [2.878, 5.903, 8.308], [9.237, 9.129, 16.21], [0.759, 0.532, 5.414], [5.803, 4.938, 5.956], [9.678, 7.114, 7.408], [3.364, 2.086, 15.126], [4.655, 0.794, 11.476], [9.866, 4.404, 7.567], [2.06, 7.481, 11.768], [2.411, 2.176, 11.418], [4.779, 7.23, 7.241], [6.358, 0.833, 6.388], [6.131, 1.546, 11.502], [8.28, 4.0, 5.558], [10.03, 7.358, 5.844], [0.396, 3.266, 5.46], [7.738, 0.859, 7.286], [6.408, 4.851, 9.877], [0.888, 8.255, 5.718], [6.811, 3.658, 6.15], [8.022, 10.173, 16.507], [2.886, 8.214, 9.286], [4.859, 0.7, 7.104], [0.074, 4.102, 8.94], [0.308, 8.839, 10.302], [7.951, 10.5, 18.142], [3.263, 0.778, 7.538], [5.88, 3.549, 9.06], [3.061, 4.611, 10.695], [3.914, 7.117, 8.584], [10.159, 9.804, 7.422], [8.088, 6.055, 12.69], [6.037, 6.415, 6.599], [4.265, 3.652, 8.565], [0.843, 4.286, 12.152], [6.137, 2.306, 10.048], [1.611, 3.686, 8.695], [6.533, 6.419, 10.216], [0.844, 1.93, 6.264], [7.196, 6.24, 7.758], [6.655, 10.052, 5.407], [10.175, 5.834, 5.278], [8.684, 4.737, 11.926], [9.912, 3.119, 10.108], [2.39, 1.992, 6.828], [2.448, 10.015, 11.183], [3.194, 0.883, 10.774], [7.415, 8.677, 5.801], [3.204, 4.579, 15.954], [7.18, 0.298, 11.584], [3.232, 0.969, 9.15], [9.21, 0.554, 7.933], [8.287, 7.394, 8.176], [2.383, 3.733, 11.88], [6.299, 2.237, 5.543], [8.869, 8.301, 5.156], [1.895, 8.587, 10.578], [10.222, 1.77, 7.464], [9.293, 7.133, 12.832], [8.123, 0.981, 15.606], [2.696, 3.532, 14.809], [7.6, 8.695, 7.443], [8.986, 0.424, 9.515], [2.43, 9.941, 7.068], [10.039, 4.372, 11.173], [2.723, 5.236, 20.168], [0.86, 10.236, 18.272], [1.051, 5.24, 18.162], [6.257, 8.846, 23.832], [4.527, 6.658, 19.791], [4.522, 8.005, 18.115], [2.759, 8.848, 23.834], [9.559, 2.557, 19.547], [7.094, 8.614, 13.762], [8.08, 1.223, 19.768], [6.158, 5.241, 20.04], [4.504, 6.443, 21.83], [6.282, 7.787, 20.067], [9.276, 3.25, 16.514], [4.502, 2.445, 23.406], [9.755, 6.407, 23.791], [1.005, 9.167, 22.021], [2.755, 3.594, 23.844], [2.79, 2.539, 19.98], [6.253, 1.152, 23.777], [1.955, 0.103, 17.325], [2.756, 10.282, 22.3], [0.998, 1.197, 21.821], [6.257, 10.283, 22.304], [4.501, 1.192, 21.82], [1.777, 7.692, 17.828], [9.757, 10.287, 22.307], [9.757, 8.85, 23.839], [4.579, 10.303, 14.516], [4.506, 9.165, 22.015], [8.006, 1.196, 21.825], [4.507, 7.699, 23.41], [2.677, 3.921, 18.534], [4.562, 1.469, 19.679], [1.003, 2.445, 23.411], [6.025, 4.098, 17.983], [6.25, 3.594, 23.834], [6.242, 9.146, 18.559], [9.881, 4.059, 18.241], [7.984, 6.439, 19.59], [8.008, 7.699, 23.411], [1.224, 7.322, 15.193], [6.254, 5.034, 22.31], [2.754, 5.034, 22.316], [1.066, 6.649, 19.677], [6.264, 0.049, 20.182], [1.006, 7.701, 23.416], [9.754, 1.154, 23.781], [4.568, 7.253, 14.345], [2.764, 0.073, 20.141], [7.933, 4.819, 18.262], [9.756, 5.037, 22.317], [8.009, 6.445, 21.829], [0.95, 1.311, 19.658], [9.786, 0.129, 20.242], [4.597, 0.016, 18.236], [8.006, 3.919, 22.024], [8.01, 9.168, 22.018], [2.776, 7.817, 20.102], [2.756, 6.406, 23.787], [6.44, 2.489, 19.276], [2.751, 1.152, 23.772], [1.005, 3.92, 22.029], [6.259, 6.403, 23.781], [0.021, 7.712, 16.83], [5.861, 5.775, 16.384], [4.501, 3.916, 22.019], [8.004, 2.448, 23.411], [9.753, 3.596, 23.843], [2.868, 9.258, 18.579], [4.294, 5.303, 18.208], [1.002, 6.448, 21.833], [7.368, 3.262, 14.299], [6.548, 9.464, 16.443], [7.467, 7.044, 15.768], [9.017, 9.749, 11.155], [3.882, 6.566, 16.176], [6.224, 2.517, 12.775], [7.378, 7.493, 17.91], [9.312, 6.234, 16.291], [9.768, 5.3, 20.156], [6.776, 6.56, 11.829], [10.453, 5.416, 9.951], [1.068, 2.704, 18.102], [0.806, 7.03, 13.265], [5.25, 8.888, 13.216], [3.121, 4.007, 13.302], [10.197, 1.909, 15.336], [9.859, 7.467, 18.882], [7.555, 5.428, 14.112], [9.233, 2.608, 13.753], [4.317, 2.719, 17.944], [6.187, 3.102, 16.05], [4.975, 1.237, 16.016], [1.11, 3.429, 14.914]]}, "structure_after_r2SCAN": {"cell_angstrom": [10.5, 10.5, 29.0], "elements": "Si O O Si O O Si O O O O O O O O O O O Si Si O Si O O O O Si Si O O Si O O Si Si O Si O Si Si O O O O Si Si O O O O O O O Si Si O O O Si Si Si O O Si O O O Si O O O Si O O O O Hf O O O O Hf O O O O Hf O O O O O O Hf O Hf O O Hf O O O O Hf Hf Hf Hf Hf O Hf Hf Hf Hf O Hf Hf Hf O Hf O O O O Hf O Hf O O O O O O O O O O Hf O O Hf O Hf O O In O Po Po Po O O O O O O O In Po O Po O O O O O Po O", "tags": "00100110100011011001000010011011101100100111100001101101110010010111010111121121111211222212122221221222112121112122112211122111221212221122211211111111111111111111111", "positions_angstrom": [[9.808, 4.388, 5.952], [6.827, 3.411, 7.746], [7.957, 7.185, 9.742], [0.954, 9.727, 6.4], [6.502, 7.398, 5.404], [5.115, 7.035, 9.736], [2.959, 4.459, 9.028], [2.878, 5.903, 8.308], [9.322, 9.156, 15.891], [0.759, 0.532, 5.414], [5.803, 4.938, 5.956], [9.678, 7.114, 7.408], [3.439, 2.01, 14.94], [4.425, 1.125, 11.525], [9.866, 4.404, 7.567], [2.25, 7.462, 11.635], [2.122, 2.224, 11.345], [4.779, 7.23, 7.241], [6.358, 0.833, 6.388], [5.976, 1.637, 11.547], [8.28, 4.0, 5.558], [10.03, 7.358, 5.844], [0.396, 3.266, 5.46], [7.738, 0.859, 7.286], [6.373, 4.816, 9.894], [0.888, 8.255, 5.718], [6.811, 3.658, 6.15], [8.085, 10.174, 16.147], [2.956, 8.283, 9.202], [4.859, 0.7, 7.104], [0.095, 4.081, 8.917], [0.395, 8.692, 10.166], [7.973, 10.566, 17.765], [3.263, 0.778, 7.538], [5.876, 3.526, 9.058], [3.033, 4.606, 10.649], [3.914, 7.117, 8.584], [10.159, 9.804, 7.422], [8.141, 6.072, 12.534], [6.037, 6.415, 6.599], [4.265, 3.652, 8.565], [0.822, 4.449, 12.145], [6.146, 2.274, 10.038], [1.621, 3.678, 8.634], [6.542, 6.39, 10.161], [0.844, 1.93, 6.264], [7.196, 6.24, 7.758], [6.655, 10.052, 5.407], [10.175, 5.834, 5.278], [8.604, 4.69, 11.788], [9.982, 3.091, 10.1], [2.39, 1.992, 6.828], [2.42, 10.035, 11.137], [3.024, 0.971, 10.749], [7.415, 8.677, 5.801], [3.222, 4.528, 15.807], [6.82, 0.243, 11.75], [3.192, 1.012, 9.138], [9.21, 0.554, 7.933], [8.287, 7.394, 8.176], [2.32, 3.761, 11.82], [6.299, 2.237, 5.543], [8.869, 8.301, 5.156], [1.967, 8.588, 10.501], [10.222, 1.77, 7.464], [9.441, 7.012, 12.652], [8.159, 0.966, 15.219], [2.766, 3.464, 14.679], [7.6, 8.695, 7.443], [9.044, 0.497, 9.512], [2.43, 9.941, 7.068], [10.012, 4.361, 11.127], [2.7, 5.277, 19.808], [0.898, 10.315, 17.876], [1.055, 5.293, 17.764], [6.276, 8.894, 23.461], [4.539, 6.732, 19.44], [4.54, 8.045, 17.688], [2.778, 8.897, 23.462], [9.568, 2.605, 19.12], [7.489, 8.668, 13.545], [8.097, 1.279, 19.398], [6.198, 5.301, 19.698], [4.522, 6.491, 21.458], [6.252, 7.855, 19.722], [9.293, 3.216, 16.085], [4.521, 2.494, 23.034], [9.774, 6.455, 23.419], [1.024, 9.216, 21.649], [2.774, 3.642, 23.472], [2.775, 2.572, 19.6], [6.272, 1.201, 23.405], [1.953, 0.08, 16.842], [2.775, 10.331, 21.929], [1.017, 1.246, 21.449], [6.276, 10.332, 21.932], [4.52, 1.241, 21.449], [1.82, 7.715, 17.487], [9.776, 10.336, 21.935], [9.776, 8.899, 23.467], [5.005, 10.496, 14.02], [4.525, 9.214, 21.643], [8.025, 1.245, 21.453], [4.526, 7.748, 23.039], [2.699, 3.974, 18.138], [4.569, 1.518, 19.306], [1.022, 2.494, 23.039], [6.03, 4.164, 17.694], [6.269, 3.642, 23.462], [6.269, 9.19, 18.198], [9.896, 4.104, 17.798], [8.038, 6.473, 19.238], [8.027, 7.748, 23.04], [1.318, 7.186, 14.905], [6.273, 5.082, 21.938], [2.773, 5.083, 21.945], [1.103, 6.684, 19.313], [6.288, 0.082, 19.81], [1.025, 7.75, 23.044], [9.772, 1.203, 23.41], [5.004, 7.596, 14.345], [2.789, 0.117, 19.758], [7.969, 4.849, 17.93], [9.774, 5.085, 21.946], [8.028, 6.494, 21.457], [0.949, 1.384, 19.28], [9.811, 0.182, 19.871], [4.62, 0.074, 17.841], [8.025, 3.968, 21.652], [8.028, 9.216, 21.647], [2.813, 7.887, 19.735], [2.775, 6.455, 23.415], [6.472, 2.528, 18.986], [2.77, 1.2, 23.4], [1.024, 3.969, 21.657], [6.278, 6.452, 23.41], [0.076, 7.69, 16.46], [5.901, 5.779, 16.161], [4.52, 3.965, 21.647], [8.023, 2.496, 23.039], [9.772, 3.645, 23.471], [2.875, 9.323, 18.182], [4.307, 5.367, 17.937], [1.02, 6.496, 21.461], [7.553, 3.334, 14.146], [6.609, 9.468, 16.101], [7.442, 7.091, 15.483], [9.264, 9.678, 11.12], [3.972, 6.65, 15.864], [6.202, 2.667, 12.766], [7.435, 7.565, 17.615], [9.306, 6.257, 15.984], [9.806, 5.334, 19.789], [6.785, 6.592, 11.775], [10.458, 5.4, 9.918], [1.083, 2.743, 17.708], [0.955, 6.773, 12.968], [5.756, 9.112, 12.776], [3.15, 4.0, 13.183], [10.252, 1.85, 14.929], [9.898, 7.5, 18.53], [7.611, 5.479, 13.967], [9.342, 2.63, 13.384], [4.38, 2.797, 17.67], [6.319, 3.127, 15.836], [5.191, 1.279, 15.628], [1.176, 3.34, 14.724]]}, "run_times": ["melt and quench of 2 cells with the learned potential PET-MAD, 64 runs (167 atoms): 2,156 to 4,934 s each on 4 vCPUs (AMD EPYC, Intel Xeon).", "r²SCAN relaxation, 125 runs (167 atoms): 555 to 2,486 s each on 16 vCPUs (AMD EPYC, Intel Xeon).", "HSE06 single point, 4 runs (167 atoms): 668 to 1,699 s each on 16 vCPUs (AMD EPYC, Intel Xeon)."]}